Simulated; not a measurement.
{"formula": "Ca6Ag2AuN", "space_group": "P2_1/c", "property": "orbital make-up of the electronic states", "method": {"name": "r²SCAN, with Löwdin's projections of the states", "program": "our DFT code", "known_error": "In our tests on 61 crystals, our DFT code and VASP agreed within 0.05 eV on a centre and 1 point on a share nine times in ten, but another choice of orbitals often changes a share by 10 to 60% of itself, and typically moves a centre by 0.1 eV, or by 0.3 for an early metal's d and 0.7 for a metal's p."}, "notes": ["Our DFT code projects the states on free atoms' orbitals, made orthogonal by Löwdin's method, and our own script averages over energy, so counts and shares are approximate.", "A shell's centre is the mean energy of the middle 80% of its filled states, over all its element's atoms, and its marks are the means around their 10% and 90% points. Its count includes its share of the bonds, so a formally empty shell has one too.", "What a shell has below the lowest energy that is counted, as in the 2s bands of N, O and F, is left out, so its count can be short.", "Energies are from the Fermi level, and states are counted down to −12 eV. A shell may have gaps between its marks, so its centre is a mean and needn't be a level. Weight in a distant band can pull a mark far out, and the centre too.", "Densities of states are of both spins, and are converged to about 5%, except beside narrow peaks and in dips. Those at the Fermi level are averaged over about 0.1 eV, so beside a steep edge they take in its tail.", "The empty d shell of Ca is projected on for the shares, and not for the counts.", "The d shell of Ca is wide enough to take in part of the neighbours' states, so its weight at the Fermi level can be too high.", "These states are calculated without spin–orbit coupling, which would split Au 5d."], "caution": "Some of these results are doubtful; see the notes after them.", "values": {"filled_shells": {"Ag 4d": {"electrons_per_atom": 9.9, "centre_eV": -4.96, "lower_mark_eV": -5.1, "upper_mark_eV": -4.8}, "Au 5d": {"electrons_per_atom": 9.9, "centre_eV": -4.86, "lower_mark_eV": -5.1, "upper_mark_eV": -4.7}, "N 2p": {"electrons_per_atom": 4.9, "centre_eV": -2.51, "lower_mark_eV": -3.0, "upper_mark_eV": -1.6}}, "states_at_the_fermi_level_per_eV_per_atom": 0.3, "mean_states_per_eV_per_atom_in_ranges_from_the_fermi_level": {"−1.5 to 0 eV": 0.4, "−0.3 to 0 eV": 0.51, "0 to 0.3 eV": 0.34, "0 to 1.5 eV": 0.59}, "shares_at_the_fermi_level_percent": {"Ca 3d": 51, "N 2p": 3, "Ag 4d": 1, "the rest": 46}, "states_at_the_fermi_level_per_eV_per_atom_of_its_element": {"Ca 3d": 0.25, "Ag 4d": 0.009, "Au 5d": 0.014, "N 2p": 0.087}}, "structure": {"cell": {"a": 6.952, "b": 7.561, "c": 12.137, "beta": 123.04}, "sites": [["Ca", "4e", 0.1592, 0.1681, 0.451], ["Ca", "4e", 0.2876, 0.7163, 0.4465], ["Ca", "4e", 0.384, 0.0288, 0.272], ["Ag", "4e", 0.2088, 0.0864, 0.7478], ["Au", "2a", 0, 0, 0], ["N", "2d", 0.5, 0, 0.5]], "relaxed_in": "r²SCAN", "starting_structure": "a calculated one from the Alexandria database"}, "ground_state": {"method": "r²SCAN", "program": "our DFT code", "energy_above_hull_meV_per_atom": 60, "magnetic_order": "none"}, "notes_on_the_results": {"notes": ["Within 1.5 eV of the Fermi level the density of states, per eV and atom and averaged over about 0.1 eV, is highest (0.83) at +0.95 eV. Within 1.5 eV of the Fermi level it is lowest (0.038) at the lower end of that range.", "The rest of the states lies in shells that aren't named, such as most elements' outer s, or in no orbital, as between the atoms. At the Fermi level it is so large that the named shells are a poor description. Most metals' empty p shells aren't projected on, so their neighbours' counts and shares take in part of that weight."]}, "run_times": {"this_property": ["Our DFT code, r²SCAN single point with density of states, 2 runs (20 atoms, 100 k-points, 630-point k-mesh for the density of states): 2.5 to 3.7 min each on 16 vCPUs (Intel Xeon).", "Of these, the runs added for the analysis of the shells (methods run: r²SCAN) used 41 vCPU-minutes.", "Of these, the runs added for the analysis of the Fermi level (methods run: r²SCAN) used 59 vCPU-minutes.", "A calculation may also rest on runs that weren't added for it."]}}